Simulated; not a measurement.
{"formula": "Zn2SnS4", "space_group": "P-42m", "property": "band gap under pressure", "method": {"name": "r²SCAN, from cells of slightly less and more volume with the shape and atoms relaxed, at 0 K", "program": "dft", "known_error": "In our tests of r²SCAN on nine mostly stiff crystals without moments, the gap's dE/d ln V was on average 1.0 eV from the measured one and its dE/dP 7 meV per GPa, though a soft crystal's error per GPa can be many times that."}, "notes": ["The slopes leave out spin–orbit coupling, which can change them.", "The remaining notes are on the crystal's structure and ground state.", "The gap in r²SCAN is typically 20 to 30% too narrow, by our tests."], "caution": "The crystal's structure or ground state is in some doubt; see the notes after the results.", "structure": {"cell": {"a": 5.417, "c": 5.317}, "sites": [["Zn", "2e", 0.5, 0, 0], ["Sn", "1b", 0.5, 0.5, 0.5], ["S", "4n", 0.2352, 0.2352, 0.2534]], "relaxed_in": "r²SCAN", "starting_structure": "a calculated one from the Alexandria database"}, "values": {"gap_slope_with_pressure_meV_per_GPa": 22.2, "gap_slope_with_log_volume_eV": -1.09, "least_direct_gap_slope_with_log_volume_eV": -1.09, "hydrostatic_bulk_modulus_GPa": 49.2}, "ground_state": {"method": "r²SCAN", "program": "dft", "energy_above_hull_meV_per_atom": 48, "band_gap_eV": 1.64, "band_gap_with_spin_orbit_eV": 1.63, "magnetic_order": "none"}, "notes_on_the_results": {"notes": ["With 2% less and more volume (steps of 0.02 in ln V), and the shape and atoms relaxed, the pressure changes by +1.03 and −0.94 GPa, which is a bulk modulus of 49.2 GPa. Each 1% of volume changes a by 0.39% and c by 0.21%.", "The r²SCAN gap changes by +19 meV when squeezed and by −24 meV when stretched, so dE/d ln V is −1.09 eV and dE/dP is 22.2 meV per GPa.", "The gap stays direct, so the least direct gap has nearly the same slope.", "The remaining notes are on the crystal's structure and ground state.", "Another structure of this formula, one built by analogy in space group I-42m, lies 5 meV per atom below the crystal."]}, "run_times": {"this_property": ["r²SCAN relaxation in a fixed cell, 5 runs (7 atoms, 250 k-points): from 16 s (1 step) to 30 s (4 steps) on 4 vCPUs (Intel Xeon), summing to 1.9 min.", "r²SCAN single point with band energies, 3 runs (7 atoms, 54 k-points): from 9 s (bands at 24 k-points) to 11 s (bands at 34 k-points) on 4 vCPUs (Intel Xeon), summing to 30 s.", "Together these used 9.6 vCPU-minutes."]}}